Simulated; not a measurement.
{"title": "A matched pair for the selective deposition of Mo: MoO₂Br₂, with SiMe₂(NMe₂)₂ as the inhibitor, on W(110) and on Si₃N₄", "precursor": "MoO₂Br₂ [dibromodioxomolybdenum]", "inhibitor": "SiMe₂(NMe₂)₂ [bis(dimethylamino)dimethylsilane]", "co-reactant": "H₂ [hydrogen]", "series": ["Selective deposition: each precursor, after SiMe₂(NMe₂)₂ [bis(dimethylamino)dimethylsilane], on two surfaces. The first is bare W(110), and the second is amorphous Si₃N₄ with 4.3 NH₂ and 4.3 NH per nm²", "Selective deposition: MoO₂Br₂ [dibromodioxomolybdenum], after each inhibitor, on two surfaces. The first is bare W(110), and the second is amorphous Si₃N₄ with 4.3 NH₂ and 4.3 NH per nm²"], "method": "Plane-wave PAW DFT, on periodic slabs. Learned potentials quenched any glass and proposed the poses and paths, and r²SCAN+rVV10 refined the lowest, so it gives the structures, bond lengths and charges. The other functionals' energies are single points on those structures, with hybrids only where the slab has a gap. A lower pose or path may exist, and only a few sorts of first reaction were searched. On a layer those were up to three sorts at what is left of the surface, and one attack on the inhibitor.", "known_errors": "Such calculations failed our test of whether they predict a measured selectivity. A kinetic rule, which we fixed beforehand, turned their energies into a call of growth on one surface, on the other, or with no selectivity. It was right for 22 of 50 published cases (44%), where always saying “no selectivity” is right for 25. Of the 25 selective cases it got 6 and had 3 backwards, and it called 9 of the other 25 selective. Where all the functionals agreed it was right for 19 of 38. On 24 further cases it got 11, as does that same guess. This tests the slabs, the energies and that rule together, and says nothing of any one energy's accuracy. The simpler comparisons of rates that are given here weren't tested themselves, and neither they nor the methods' agreement should be read as a forecast of whether or where a film grows. Each surface is one small, ideal patch, which is taken to stay as it is. A rate is that of the most reactive site that was found, however scarce, so a face with few such sites can seem as reactive as one with many. Steps, grain boundaries, dirt, later reactions, the precursor's decomposition in the gas and the growth of nuclei are left out, so a ratio of first steps' rates isn't a film's selectivity. This method's transition states missed our check against measurements: r²SCAN+rVV10 put 18 of 19, mostly of small molecules on silicon and metals, lower against the gas than experiments do, and was off by 0.38 eV on average (76% of their mean size, or 3.7 decades in a rate at 250 °C), and rev-vdW-DF2 by 0.30 eV (59%). A second check judged r²SCAN+rVV10's mean errors by pass marks that we fixed beforehand. Its measurements are mostly of small molecules, and its desorptions mostly of weakly bound ones, near 200 K. The 55 free-energy barriers to desorption from metals were 22% off, mostly too high, which passes, but is no better than guessing one value for all (rev-vdW-DF2 was 30% off, mostly too low, and misses). Without Au and Ag r²SCAN+rVV10's error is 32%, which would miss. The 31 on bare oxides and graphite were 18% off, which passes (rev-vdW-DF2 was 29% off, and misses). The 20 prefactors of desorption were 1.5 decades off, mostly too high, which only just passes, but is no better than guessing one value for all. The 16 free-energy barriers to a first reaction on metals were 26% off, mostly too low, which misses (rev-vdW-DF2 was 26% off, mostly too low, and misses). The 14 free-energy barriers to a layer's decomposition on metals were 51% off, mostly too high, which misses, and is no better than guessing one value for all (rev-vdW-DF2 was 50% off, and misses). The worst was four times too high, in a perfect layer that left its fragments no free site, and 3 more layers gave no value. The 10 chances that a precursor reacts at a collision were 4.2 decades off, too high in 8, which misses, and is no better than guessing one value for all (rev-vdW-DF2 was 4.0 decades off, too high in 8, and misses). About half of those references are our estimates from the dose that saturates a face, whereas the calculation is for its best site. The 12 chances that H₂ or CH₄ reacts at a collision with a metal were 1.6 decades off, too high in 12, which passes (rev-vdW-DF2 was 1.0 decades off, too high in 10, and passes). The 43 full layers' densities were 27% off, which misses. On metals the outcome was right for 42 of 43 molecules that react on heating, and 18 of 27 that leave whole, which misses. Another 5 of its slowest cases hadn't ended. No rate was checked for a precursor of Mo, Ru or Hf, on a native oxide, or for any precursor on a layer. The Si₃N₄ slab isn't in its lowest form. The values here count from the slab as it was prepared, unless they say otherwise.", "definitions": "Energies are electronic ones, in eV, with no zero-point term. A binding energy, a top and a reaction energy count from the surface and the molecule apart, and are negative where they lie lower. A reaction's top is its highest saddle, or what stands in for one, and its products may lie higher still. Its barrier is that top above the whole molecule's bound state, as it's given. No barrier was searched between that state and the gas or a path's start, so the desorption barrier is taken as the binding's size. A reaction's values are those of the site where its path was followed, and its product may lie lower at another. A table of the fastest reaction's rates takes each method's own fastest at each temperature. But on a layer each reaction's way in from the gas was followed too, and gives the top where it's the harder step. A layer's loss counts from the intact layer, with any co-reactant apart. It's that of one of the better-held molecules, so a weaker one may go sooner, and the last ones later. A method that has no value for it is given r²SCAN+rVV10's in the fates. Those and the uptakes are a freshly dosed layer's, before any co-reactant. A star marks what is bound to the surface, and ·H a molecule or ligand that has taken up a hydrogen.", "rates": {"about": "Rates are by transition-state theory, from each named method's energies on r²SCAN+rVV10's structures, with a value for each temperature. The spread is the range of the methods' logarithms. rev-vdW-DF2 and optB88-vdW are close kin, so their agreement shows little. Gases are ideal, with their translation, rigid rotation, symmetry number and spin. Calculated vibrations are r²SCAN+rVV10's harmonic ones, of the whole molecule and of the surface's light atoms that it engages. A small imaginary one counts as real, and any under 50 cm⁻¹ is raised to that. Vibrations from the clean face are r²SCAN+rVV10's harmonic ones for the same sort of state without the inhibitor, so they leave out any entropy that crowding takes. Estimated vibrations come from a rule of ours, which turns a gas's rigid motions into soft vibrations and is fitted to calculated ones, so their prefactors are only typical ones. On 919 calculated states, most of them outside that fit, it misses the free energy's thermal part by 12% on average (about 13-fold in a rate at 280 °C), and by far more with bulky ligands, so it's shifted to match a like calculated state where there is one. Every site is taken to cover 0.2 nm², to match the calculated one, to ignore its neighbours and to trap each molecule that strikes it while it's empty. Desorption follows from that by detailed balance. “At once” marks a constant over kT/h, about 10¹³ s⁻¹, where this theory fails and no spread is given. A reaction's rate is how fast an unreacted site is converted for good, if that were its only reaction. A product can fall back until its by-product leaves, or until a further step uses it up, which is assumed to take a second. Only the time that a site spends unreacted is counted, so a rate can exceed that step's. A reaction with no barrier, whose product lies below the bound molecule, is taken straight from the gas, with no wait as that molecule, so its rate is an upper limit. A layer's group that leaves as a molecule counts as lost only once it's in the gas. An H atom that splits off an arriving molecule on a metal is assumed not to return. The rate includes the wait for a molecule, so it can't exceed the collisions, and methods that all reach that limit may still differ on the barrier. Tunnelling, other conformers and a weakly bound molecule's free gliding are left out, so the spread isn't the whole error. These are single steps on an ideal face, and not rates of growth.", "celsius": [250, 400, 550], "pressures_Pa": {"precursor": 10, "inhibitor": 100, "co-reactant": 100}}, "surfaces": {"W(110)": {"is": "bare W(110)", "work_function_eV": {"r²SCAN+rVV10": 4.99}}, "Si₃N₄": {"is": "amorphous Si₃N₄ with 4.3 NH₂ and 4.3 NH per nm²", "note": "This is one patch of 1.2 nm² of one glass, whose sites differ from each other and from other patches'. Its top has tetrahedra that share an edge, which may be unusually reactive.", "slab's_band_edges_from_the_vacuum_eV": {"r²SCAN+rVV10": {"highest_filled": -4.53, "lowest_empty": -0.76}, "HSE06-D3(BJ)": {"highest_filled": -5.15, "lowest_empty": -0.75}}}}, "precursor_on_the_clean_surfaces": {"Si₃N₄": {"cell": "1.16 nm², 105 atoms before the gas, 1×1 k-points and 540 eV", "whole_molecule": {"held_by": "1 bond between its Mo and the face's N and 2 hydrogen bonds between its O and the face's H", "shortest_distances_Å": {"its Mo to the face's N": 2.26, "its O to the face's H": 2.25}, "its_most_stretched_bond": "Mo–Br, by 6%", "bader_charge_of_the_bound_molecule_e": -0.24, "binding_energy_eV": {"r²SCAN+rVV10": -1.52, "rev-vdW-DF2": -1.35, "optB88-vdW": -1.52, "HSE06-D3(BJ)": -1.79, "spread": "0.44 eV (29%)"}, "vibrations": "calculated", "desorption": {"log10_prefactor_per_second_at_400_C": 17.8, "log10_rate_constant_per_second": {"r²SCAN+rVV10": [4.6, 7.6, 9.4], "rev-vdW-DF2": [6.3, 8.9, 10.5], "optB88-vdW": [4.6, 7.5, 9.4], "HSE06-D3(BJ)": [2.0, 5.5, 7.7], "spread": [4.3, 3.4, 2.8]}}}, "fastest_reaction_by_r²SCAN+rVV10_at_400_C": {"equation": "N–H* + MoO₂Br₂ → N–MoO₂Br* + HBr (one of its paths)", "sort": "exchange of its Br with the face's N–H", "lengths_at_its_top_Å": {"N–H, parting": 2.17, "Mo–Br, parting": 4.52, "Mo–N, forming": 2.0}, "barrier_eV": {"r²SCAN+rVV10": 0.7, "rev-vdW-DF2": 0.6, "optB88-vdW": 0.62, "HSE06-D3(BJ)": 0.6, "spread": "0.10 eV (14%)"}, "top_eV": {"r²SCAN+rVV10": -0.82, "rev-vdW-DF2": -0.74, "optB88-vdW": -0.9, "HSE06-D3(BJ)": -1.19, "ωB97M-V": -0.96, "spread": "0.45 eV (55%)"}, "reaction_energy_with_the_by_product_in_the_gas_eV": {"r²SCAN+rVV10": -0.35, "rev-vdW-DF2": -0.3, "optB88-vdW": -0.39, "HSE06-D3(BJ)": -0.64, "ωB97M-V": -0.5, "spread": "0.34 eV (97%)"}, "desorption_barrier_of_the_by_product_eV": {"r²SCAN+rVV10": 1.13, "rev-vdW-DF2": 1.03, "optB88-vdW": 1.08, "HSE06-D3(BJ)": 1.24, "ωB97M-V": 1.05, "spread": "0.21 eV (19%)"}, "vibrations": "calculated", "log10_prefactor_per_second_at_400_C": 13.8, "notes_on_the_results": {"doubts": ["Bonds other than its own changed too, and the energies include that.", "At its path's end the HBr has given its proton to another atom, so its desorption energy includes its forming again."]}}, "log10_rate_of_the_fastest_reaction_per_site_per_second": {"r²SCAN+rVV10": [4.1, 4.0, 3.8], "rev-vdW-DF2": [4.1, 4.0, 3.7], "optB88-vdW": [4.1, 4.1, 3.9], "HSE06-D3(BJ)": [4.1, 4.1, 4.0], "spread": [0.0, 0.1, 0.3]}, "other_reactions": [{"equation": "N–H* + MoO₂Br₂ → N–MoOBr₂(OH)*", "no_result": "DFT followed it, but its top, its product or its rate was unsound, so its values are left out. As calculated it wasn't clearly faster than those that are given, though it might be."}, {"equation": "N–H* + MoO₂Br₂ → N–MoO₂Br* + HBr (one of its paths)", "r²SCAN+rVV10": {"reaction_energy_with_the_by_product_in_the_gas_eV": -0.06, "the_same_with_the_product_settled_to_a_lower_form_which_the_rates_do_not_use_eV": -0.19}, "notes_on_the_results": {"doubts": ["At its path's end the HBr has given its proton to another atom, so its desorption energy includes its forming again."]}}, {"equation": "MoO₂Br₂ → MoO₂Br₂*, with new covalent bonds", "doubts": ["Some of these results are doubtful; see the notes after them."], "r²SCAN+rVV10": {"top_eV": -0.27, "reaction_energy_eV": -1.52}, "notes_on_the_results": {"doubts": ["At 400 °C its product mostly falls back.", "Its reaction energy is that of a lower form of the product, to which no way was calculated."]}}]}}, "inhibitor_on_the_clean_surfaces": {"W(110)": {"cell": "1.13 nm², 64 atoms before the gas, 3×3 k-points and 510 eV", "whole_molecule": {"held_by": "2 bonds between its N and the face's W", "shortest_distances_Å": {"its N to the face's W": 2.38}, "its_most_stretched_bond": "Si–N, by 5%", "bader_charge_of_the_bound_molecule_e": -0.11, "binding_energy_eV": {"r²SCAN+rVV10": -1.95, "rev-vdW-DF2": -1.6, "optB88-vdW": -1.61, "spread": "0.35 eV (18%)"}, "vibrations": "calculated", "desorption": {"log10_prefactor_per_second_at_400_C": 20.6, "log10_rate_constant_per_second": {"r²SCAN+rVV10": [2.9, 6.9, 9.3], "rev-vdW-DF2": [6.2, 9.4, 11.4], "optB88-vdW": [6.1, 9.4, 11.4], "spread": [3.3, 2.5, 2.1]}}}, "fastest_reaction_by_r²SCAN+rVV10_at_400_C": {"equation": "SiMe₂(NMe₂)₂ → C₆H₁₇N₂Si* + H*, by C–H scission", "doubts": ["Some of these results are doubtful; see the notes after them."], "sort": "scission of one of its C–H bonds", "lengths_at_its_top_Å": {"C–H, parting": 1.41}, "bader_charge_of_the_gas's_atoms_at_its_end_e": -0.96, "barrier_eV": {"r²SCAN+rVV10": 0.21, "rev-vdW-DF2": 0.23, "optB88-vdW": 0.34, "spread": "0.13 eV (62%)"}, "top_eV": {"r²SCAN+rVV10": -1.74, "rev-vdW-DF2": -1.37, "optB88-vdW": -1.27, "spread": "0.47 eV (27%)"}, "vibrations": "calculated and estimated", "log10_prefactor_per_second_at_400_C": 12.5, "notes_on_the_results": {"doubts": ["By r²SCAN+rVV10 at 400 °C its H could return within a second, so its rate holds only if that H is carried off."]}}, "log10_rate_of_the_fastest_reaction_per_site_per_second": {"r²SCAN+rVV10": [5.3, 5.2, 5.2], "rev-vdW-DF2": [5.3, 5.2, 5.0], "optB88-vdW": [5.3, 5.2, 4.7], "spread": [0.0, 0.0, 0.5]}, "other_reactions": [{"equation": "SiMe₂(NMe₂)₂ → SiMe₂(NMe₂)* + NMe₂*", "doubts": ["Some of these results are doubtful; see the notes after them."], "notes_on_the_results": {"doubts": ["On its path the molecule comes near its periodic image, so the values include that contact.", "Its reaction energy is that of a lower form of the product, to which no way was calculated."]}}]}, "Si₃N₄": {"cell": "1.16 nm², 105 atoms before the gas, 1×1 k-points and 510 eV", "whole_molecule": {"held_by": "1 hydrogen bond between its N and the face's H", "shortest_distances_Å": {"its N to the face's H": 2.31}, "bader_charge_of_the_bound_molecule_e": 0.0, "binding_energy_eV": {"r²SCAN+rVV10": -0.75, "rev-vdW-DF2": -0.66, "optB88-vdW": -0.92, "HSE06-D3(BJ)": -0.81, "ωB97M-V": -0.87, "spread": "0.26 eV (35%)"}, "vibrations": "calculated", "desorption": {"log10_rate_constant_per_second": {"r²SCAN+rVV10": [12.0, "at once", "at once"], "rev-vdW-DF2": [12.9, "at once", "at once"], "optB88-vdW": [10.4, 12.1, 13.2], "HSE06-D3(BJ)": [11.5, 12.9, "at once"], "ωB97M-V": [11.0, 12.5, "at once"], "spread": [2.5, null, null]}}}, "fastest_reaction_by_r²SCAN+rVV10_at_400_C": {"equation": "N–H* + SiMe₂(NMe₂)₂ → N–SiMe₂(NMe₂)* + HNMe₂", "sort": "exchange of its NMe₂ with the face's N–H", "lengths_at_its_top_Å": {"N–H, parting": 1.69, "H–N, forming": 1.07, "Si–N, forming": 2.45}, "barrier_eV": {"r²SCAN+rVV10": 1.43, "rev-vdW-DF2": 1.38, "optB88-vdW": 1.43, "HSE06-D3(BJ)": 1.43, "ωB97M-V": 1.49, "spread": "0.11 eV (8%)"}, "top_eV": {"r²SCAN+rVV10": 0.68, "rev-vdW-DF2": 0.72, "optB88-vdW": 0.5, "HSE06-D3(BJ)": 0.61, "ωB97M-V": 0.62, "spread": "0.22 eV (32%)"}, "reaction_energy_with_the_by_product_in_the_gas_eV": {"r²SCAN+rVV10": -0.47, "rev-vdW-DF2": -0.41, "optB88-vdW": -0.56, "HSE06-D3(BJ)": -0.62, "ωB97M-V": -0.55, "spread": "0.21 eV (45%)"}, "desorption_barrier_of_the_by_product_eV": {"r²SCAN+rVV10": 0.43, "rev-vdW-DF2": 0.41, "optB88-vdW": 0.52, "HSE06-D3(BJ)": 0.48, "ωB97M-V": 0.45, "spread": "0.11 eV (26%)"}, "vibrations": "calculated", "log10_prefactor_per_second_at_400_C": 11.3}, "log10_rate_of_the_fastest_reaction_per_site_per_second": {"r²SCAN+rVV10": [-9.2, -7.5, -6.4], "rev-vdW-DF2": [-9.6, -7.8, -6.7], "optB88-vdW": [-7.5, -6.2, -5.4], "HSE06-D3(BJ)": [-8.6, -7.0, -6.0], "ωB97M-V": [-8.7, -7.1, -6.1], "spread": [2.1, 1.6, 1.3]}}}, "inhibitor_layers": {"W(110)": {"form": "a layer of SiC₄H₁₂N and C₂H₆N from SiMe₂(NMe₂)₂, held by Si–W and N–W bonds (SiMe₂(NMe₂)₂ → SiC₄H₁₂N* + C₂H₆N*)", "molecules_in_the_cell": 2, "molecules_per_nm2": 1.3, "height_Å": 4.6, "bonds_to_the_face_of_its_largest_fragment": {"Si–W": {"for_each_molecule": 2.0, "mean_Å": 2.73}, "N–W": {"for_each_molecule": 1.0, "mean_Å": 2.28}}, "share_of_the_face_hidden_from_above": 0.83, "widest_opening_from_above_Å": 2.0, "widest_opening_with_one_missing_Å": 6.2, "energy_of_adding_the_first_eV": {"r²SCAN+rVV10": -3.34, "rev-vdW-DF2": -3.0, "optB88-vdW": -2.93, "spread": "0.41 eV (12%)"}, "loss_by_heat": {"equation": "C₄H₁₂NSi* → CH₃* + C₃H₉NSi*", "doubts": ["Only the scission of one of each molecule's Si–C bonds was searched. Its other bonds may part far sooner.", "Some of these results are doubtful; see the notes after them."], "top_eV": {"r²SCAN+rVV10": 0.74, "rev-vdW-DF2": 0.73, "optB88-vdW": 0.76, "spread": "0.03 eV (4%)"}, "reaction_energy_eV": {"r²SCAN+rVV10": 0.48, "rev-vdW-DF2": 0.46, "optB88-vdW": 0.49, "spread": "0.03 eV (6%)"}, "vibrations": "calculated and estimated", "log10_rate_of_crossing_its_top_per_molecule_per_second": {"r²SCAN+rVV10": [5.9, 7.4, 8.4], "rev-vdW-DF2": [6.0, 7.5, 8.5], "optB88-vdW": [5.7, 7.3, 8.4], "spread": [0.3, 0.2, 0.1]}, "notes_on_the_results": {"doubts": ["By r²SCAN+rVV10 at 400 °C its product mostly falls back, so its rate of crossing is an upper limit on its decomposing by this path.", "In C₄H₁₂NSi* → CH₃* + C₃H₉NSi* nothing was followed to the gas. Its products lie where the path ended, which may be far above their lowest places. So the molecule may decompose nearly as fast as it crosses that top."]}}}, "Si₃N₄": {"no_layer": "No layer was built, since by r²SCAN+rVV10 the whole molecule leaves within a second even at 100 °C, and no reaction that was found would leave a lasting product within an hour at 1 kPa and up to 400 °C."}}, "precursor_on_a_full_layer": {"W(110)": {"note": "These take the layer as given, though r²SCAN+rVV10 doesn't show it to stay at 250 or 400 or 550 °C.", "cell": "1.48 nm², with 138 atoms in the slab and its layer, 2×2 k-points and a cutoff of 540 eV", "whole_molecule": {"held_by": "bonding of its O to the face's W and bonding of its Mo to an inhibitor's C", "shortest_distances_Å": {"its O to the face's W": 2.1}, "height_of_its_Mo_above_the_undisturbed_layer's_highest_heavy_atom_Å": -0.1, "bader_charge_of_the_bound_molecule_e": -1.27, "binding_energy_eV": {"r²SCAN+rVV10": -1.48, "rev-vdW-DF2": -0.96, "optB88-vdW": -1.04, "spread": "0.52 eV (35%)"}, "vibrations": "estimated", "desorption": {"log10_prefactor_per_second_at_400_C": 19.1, "log10_rate_constant_per_second": {"r²SCAN+rVV10": [5.5, 8.6, 10.5], "rev-vdW-DF2": [10.6, 12.5, "at once"], "optB88-vdW": [9.8, 11.9, 13.2], "spread": [5.1, 3.9, null]}}}, "fastest_reaction_by_r²SCAN+rVV10_at_400_C": {"equation": "[C₂H₆N]* + MoO₂Br₂ → Br* + [C₂H₆N]MoO₂Br*, where the inhibitor's group is in square brackets", "doubts": ["Some of these results are doubtful; see the notes after them."], "sort": "an attack at the N that anchors the inhibitor, with a ligand going to the face's W", "lengths_at_its_top_Å": {"Mo–Br, parting": 3.51, "Mo–N, forming": 3.14}, "barrier_eV": "Its top lies below the bound state that is given.", "reaction_energy_eV": {"r²SCAN+rVV10": -4.44, "rev-vdW-DF2": -3.85, "optB88-vdW": -3.98, "spread": "0.59 eV (13%)"}, "vibrations": "estimated", "notes_on_the_results": {"doubts": ["The surface without what leaves was built afresh from the undisturbed layer, which gave a lower form than the search's own. No path to that form was searched."]}}, "log10_rate_of_the_fastest_reaction_per_site_per_second": {"r²SCAN+rVV10": [4.1, 4.1, 4.0], "rev-vdW-DF2": [4.1, 4.1, 4.0], "optB88-vdW": [4.1, 4.1, 4.0], "spread": [0.0, 0.0, 0.0]}, "other_reactions": [{"equation": "MoO₂Br₂ → its products* (Mo–Br parted)", "doubts": ["Some of these results are doubtful; see the notes after them."], "r²SCAN+rVV10": {"reaction_energy_eV": -4.06}, "notes_on_the_results": {"doubts": ["No barrier was found.", "That nothing hinders its way from the gas is the learned potential's finding alone.", "The search moved inhibitors by up to 2.7 Å across the face, and the energies include that. No barrier to those moves was calculated, so the layer may block more than this shows."]}}]}}, "precursor_on_a_layer_with_one_molecule_missing": {"W(110)": {"note": "These take the layer as given, though r²SCAN+rVV10 doesn't show it to stay at 250 or 400 or 550 °C.", "cell": "1.48 nm², with 111 atoms in the slab and its layer, 2×2 k-points and a cutoff of 540 eV", "not_searched": ["No further reaction was searched, since in the learned potential the precursor reacts freely with the face itself."], "whole_molecule": {"held_by": "bonding of its Mo to the face's W, bonding of its O to the face's W and bonding of its Br to the face's W", "shortest_distances_Å": {"its O to the face's W": 2.08, "its Mo to the face's W": 2.54}, "height_of_its_Mo_above_the_undisturbed_layer's_highest_heavy_atom_Å": -1.3, "bader_charge_of_the_bound_molecule_e": -1.73, "binding_energy_eV": {"r²SCAN+rVV10": -4.58, "rev-vdW-DF2": -4.03, "optB88-vdW": -4.04, "spread": "0.55 eV (12%)"}, "vibrations": "estimated", "desorption": {"log10_prefactor_per_second_at_400_C": 19.1, "log10_rate_constant_per_second": {"r²SCAN+rVV10": [-24.4, -14.7, -8.5], "rev-vdW-DF2": [-19.0, -10.5, -5.1], "optB88-vdW": [-19.1, -10.6, -5.2], "spread": [5.4, 4.2, 3.4]}}}, "fastest_reaction_by_r²SCAN+rVV10_at_400_C": {"equation": "MoO₂Br₂ → its products* (Mo–Br parted)", "doubts": ["Some of these results are doubtful; see the notes after them."], "sort": "the reaction of a pose as DFT relaxed it", "reaction_energy_eV": {"r²SCAN+rVV10": -5.98, "rev-vdW-DF2": -5.39, "optB88-vdW": -5.36, "spread": "0.62 eV (10%)"}, "vibrations": "estimated", "notes_on_the_results": {"doubts": ["No barrier was found on the path to its product, so its rate is an upper limit.", "That nothing hinders its way from the gas is the learned potential's finding alone."]}}, "log10_rate_of_the_fastest_reaction_per_site_per_second": {"r²SCAN+rVV10": [4.1, 4.1, 4.0], "rev-vdW-DF2": [4.1, 4.1, 4.0], "optB88-vdW": [4.1, 4.1, 4.0], "spread": [0.0, 0.0, 0.0]}, "other_reactions": [{"equation": "MoO₂Br₂ → MoO₂Br* + Br*", "doubts": ["Some of these results are doubtful; see the notes after them."], "r²SCAN+rVV10": {"reaction_energy_eV": -5.26}, "notes_on_the_results": {"doubts": ["Its saddle wasn't followed down to the reactants and the products.", "Other bonds changed too, or an inhibitor was pushed up, and the energies include that."]}}]}}, "comparison": {"about": "These are calculated steps on ideal slabs, and no forecast of whether or where a film grows, even where the methods agree. A rule that we built on such steps called 22 of 50 published cases of selective deposition rightly (44%), where always saying “no selectivity” gets 25. What follows comes from the same states as the rates above. The precursor's uptake is how often an empty site gains it for at least a second. Where the bound molecule stays that long, every collision is assumed to count, less any that a calculated saddle before that state turns back. Otherwise it's the collisions times the chance of its likeliest reaction that leaves its central atom there. It has a range where a product can fall back or carry that atom off, or where the whole molecule, if it ignored its neighbours, would fill most sites but leaves within a second, as the further step that uses that state up takes a second or no time. Where r²SCAN+rVV10 has a by-product leave within that second, its calculated exit is the further step, and gives no range. By our own criterion the inhibitor stays where a lone molecule takes the layer's form within 100 s at 100 Pa, and then can't return to the gas within a second. A form that loses an H to a metal, or an acidic one to a bare metallic nitride's N or a metal's adsorbed O (whose hop to the metal is assumed), stays instead unless it's over 0.2 eV uphill in free energy, with that H adsorbed or gone as H₂ at 0.1 Pa, and always where we lack the H's energy. The layer is then taken to be complete, unless heat removes one of its molecules, or takes one over the top of a scission on a metal (other than a β hydrogen's), within a second, which may only thin it, and the precursor then has no rate. Nor has it where a form that wouldn't last crosses such a top, or loses one of two fragments other than H, sooner than it returns to the gas. Otherwise, where no form stays the surface is taken to be clean, though a few molecules may still break there, and where only another form does, whose layer wasn't calculated, the precursor has no rate. A layer is full by our own cut-off on what a further molecule gains, and a missing molecule's site is as it was before the inhibitor came. Further bonds, cross-links and reactions of a molecule's leftover ligands are left out, and only a few sorts of loss were searched. A form that has given off a by-product is assumed not to return, though on a hydroxylated oxide it might, by taking a neighbouring OH's proton.", "the_inhibitor's_fate": {"W(110)": {"note": "These leave out a possible way of decomposing, which wasn't searched.", "r²SCAN+rVV10": ["thins or decomposes", "thins or decomposes", "stays in another form"], "rev-vdW-DF2": ["thins or decomposes", "thins or decomposes", "stays in another form"], "optB88-vdW": ["thins or decomposes", "thins or decomposes", "stays in another form"]}, "Si₃N₄": {"r²SCAN+rVV10": ["reacts too slowly to stay", "reacts too slowly to stay", "reacts too slowly to stay"], "rev-vdW-DF2": ["reacts too slowly to stay", "reacts too slowly to stay", "reacts too slowly to stay"], "optB88-vdW": ["reacts too slowly to stay", "reacts too slowly to stay", "reacts too slowly to stay"], "HSE06-D3(BJ)": ["reacts too slowly to stay", "reacts too slowly to stay", "reacts too slowly to stay"], "ωB97M-V": ["reacts too slowly to stay", "reacts too slowly to stay", "reacts too slowly to stay"]}}, "log10_of_the_precursor's_uptake_on_W(110)_over_that_on_Si₃N₄": {"without the inhibitor": {"r²SCAN+rVV10": [0.0, 0.0, 0.2], "rev-vdW-DF2": [0.0, 0.1, 0.3], "optB88-vdW": [0.0, 0.0, 0.1], "spread": [0.0, 0.1, 0.2]}}, "at_400_C": {"the inhibitor": "By r²SCAN+rVV10, on W(110) the inhibitor thins or decomposes, and on Si₃N₄ it reacts too slowly to stay. On W(110) heat breaks up a better-held molecule of the layer in very roughly 10^-7 s (C₄H₁₂NSi* → CH₃* + C₃H₉NSi*, +0.5 eV), though its fragments may rejoin. What that leaves can differ from the calculated gap.", "without the inhibitor": "By r²SCAN+rVV10, on W(110) the precursor binds by 5.6 eV and stays, and is assumed to be taken up at every collision, which is an upper limit, as any barrier on its way in is left out. On Si₃N₄ the precursor is taken up by reacting (N–H* + MoO₂Br₂ → N–MoO₂Br* + HBr (one of its paths)), at about 10^4 s⁻¹. Its calculated uptake is within tenfold on the two by all 3 methods. It's over 1 s⁻¹ on both by all 3 methods."}}, "run_times": {"about": "Measured hours of all the calculations that this pair draws on, most of which other records share. A card is a GPU.", "programs": ["dft", "dft", "PET-MAD-S 1.6.0", "simple-dftd3 1.7"], "r²SCAN+rVV10": {"core_hours": 1837.36}, "rev-vdW-DF2": {"core_hours": 126.89}, "optB88-vdW": {"core_hours": 104.52}, "HSE06-D3(BJ)": {"core_hours": 5.5, "card_hours": 0.09}, "ωB97M-V": {"core_hours": 8.01, "card_hours": 0.1}, "searches, and other runs": {"core_hours": 364.3, "card_hours": 0.16}}}